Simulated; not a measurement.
{"formula": "CuFeF6", "space_group": "R-3", "property": "Raman spectrum", "method": {"name": "harmonic modes at Γ, from force constants by displacements in r²SCAN+U, and Raman tensors by perturbation theory in PBEsol, with Placzek's formula for a powder's areas at 532 nm and 300 K, off resonance", "program": "The DFT code, with our own scripts for the modes, their symmetries and their areas", "known_error": "In our tests on 11 magnets with a gap, ten of them with a U, half of 62 measured Raman lines were met within 1.2%, and nine in ten within 3.8%."}, "notes": ["Strongest means of largest area. Widths aren't calculated, and a narrow line may stand taller.", "At third order the DFT code takes a magnet only in a GGA without a U, whose gap is usually far too narrow, and the response may then be several times too large. So the lines' areas, the permittivity and any longitudinal frequency are unsettled, and nothing that rests on them counts as a value.", "Only a few kinds of bond are examined in naming a mode's motion, so it may also stretch others.", "Scattering by magnons is left out.", "The remaining notes are on the crystal's structure and ground state.", "r²SCAN+U can choose the wrong magnetic order, or give one to a crystal that really has none."], "caution": "Some of these results are doubtful; see the notes after them.", "values": {"lines_allowed_by_symmetry": 6, "strongest_line_cm-1": null, "strongest_line_percent_of_area": null, "strongest_line_efficiency_1e-9_per_cm_per_sr": null, "total_efficiency_1e-9_per_cm_per_sr": null, "lines": [{"frequency_cm-1": 129, "symmetry": "Eg", "area_percent_of_strongest": null, "kinetic_energy_and_motion": "F 100%"}, {"frequency_cm-1": 211, "symmetry": "Ag", "area_percent_of_strongest": null, "kinetic_energy_and_motion": "F 100%"}, {"frequency_cm-1": 280, "symmetry": "Ag", "area_percent_of_strongest": null, "kinetic_energy_and_motion": "F 100%"}, {"frequency_cm-1": 305, "symmetry": "Eg", "area_percent_of_strongest": null, "kinetic_energy_and_motion": "F 100%"}, {"frequency_cm-1": 452, "symmetry": "Eg", "area_percent_of_strongest": null, "kinetic_energy_and_motion": "F 100%; stretches Cu–F and Fe–F"}, {"frequency_cm-1": 581, "symmetry": "Ag", "area_percent_of_strongest": null, "kinetic_energy_and_motion": "F 100%; stretches Cu–F and Fe–F"}], "optical_modes_by_where_symmetry_allows_them": {"Raman": "3Ag + 3Eg", "infrared": "4Au + 4Eu"}, "mean_electronic_permittivity_in_PBEsol": null}, "structure": {"cell": {"a": 4.998, "c": 13.205}, "sites": [["Cu", "3a", 0, 0, 0], ["Fe", "3b", 0, 0, 0.5], ["F", "18f", 0.0036, 0.3873, 0.7494]], "relaxed_in": "r²SCAN+U (U = 2.5 eV on Fe)", "starting_structure": "a calculated one from the Alexandria database"}, "ground_state": {"method": "r²SCAN+U", "program": "dft", "energy_above_hull_meV_per_atom": 0, "magnetic_order": "ferrimagnetic"}, "notes_on_the_results": {"notes": ["By the unsettled areas, the line of largest area, at 581 cm⁻¹ and of symmetry Ag, has an efficiency of 2163748 × 10⁻⁹ per cm and steradian, and 52% of the area of all the lines. Together, they have 4173804 × 10⁻⁹ per cm and steradian.", "The line at 452 cm⁻¹ is 85% as strong as the strongest, so a small error could make them change places.", "In the vibration at 581 cm⁻¹, with the largest move of an atom taken as 0.1 Å, the first-order changes of length include +0.10 Å for Cu–F (1.89 Å long) and −0.09 Å for Fe–F (1.92 Å long).", "With a least direct gap of only 0.55 eV in PBEsol, the Raman strengths are rough, and in our test a gap of 1.2 eV gave ZnO the wrong strongest line. They grow fast as a gap narrows, so any error in the gap shows in them, and a laser of 2.33 eV that is near the real gap, or above it, gives other strengths, by resonance.", "A separate calculation of its harmonic spectrum, by frozen waves, found no imaginary mode at its own wavevectors.", "The remaining notes are on the crystal's structure and ground state.", "The crystal has moments on Cu, which has no U, and in our tests on such compounds the gap in r²SCAN+U was typically a third of HSE06's."]}, "run_times": {"this_property": ["r²SCAN+U finite-difference Γ-point phonons with their ground state (8 atoms, 196 k-points, spin-polarised): 49 s on 16 vCPUs (AMD EPYC).", "PBEsol single point, 3 runs (8 atoms, spin-polarised): from 4 s (98 k-points) to 10 s (432 k-points) on 4 vCPUs (Intel Xeon), summing to 20 s.", "PBEsol DFPT Raman tensors and χ⁽²⁾ with their ground state (8 atoms, 5×5×5 k-mesh, 10×10×10 non-uniform k-mesh for the field's response in a reduced basis, spin-polarised): 28 min on 16 vCPUs (Intel Xeon).", "PBEsol single point with band energies (8 atoms, 432 k-points, bands at 249 k-points, spin-polarised): 15 s on 16 vCPUs (Intel Xeon).", "PBEsol single point with band energies, 2 runs (8 atoms, 432 k-points, spin-polarised): 10 s (bands at 15 k-points) and 13 s (bands at 71 k-points) on 4 vCPUs (Intel Xeon).", "Together these used 7.9 vCPU-hours."]}}